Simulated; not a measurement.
{"material": "amorphous SiO₂/largely crystalline HfO₂ with an oxide layer of 75% Ge and 25% Be", "family": "dipole layers between amorphous silica and largely crystalline hafnia", "design": {"dopant": "Ge", "codopant": "Be", "share": 25}, "added_cations_1e14_per_cm2": {"Be": 1.81, "Ge": 5.44}, "method": "Learned potentials made this structure. NEP89 quenched the two films, and PET-MAD relaxed them, and then, with every mass set to 25 u, melted the middle of the stack at 5000 K, held it at 3200 K for 4.5 ps, cooled it to 1400 K in 9 ps and then to 100 K, and relaxed it. r²SCAN at 500 eV (PAW, Γ point, dipole correction) then relaxed it for up to 12 steps, towards 0.12 eV/Å. Atoms tagged 0 stayed where the potentials put them, and those tagged 2 moved as one body. The undoped stacks' and crystalline oxides' values were calculated beforehand in the DFT code, with the same PAW files. A threshold shift is the vacuum step of a blank, which is the same stack with a layer of HfO₂, less this stack's.", "check_against_measurements": "This method missed its check: for six elements, differences between mean shifts were 0.32 V off, where 0.25 was allowed and predicting no change gives 0.44. That supports a large change's direction, and not its size. The other quantities are unchecked. No measured shift was compared for Be. No measured shift was compared for Ge.", "limits": "There is no silicon channel, gate metal or fixed charge, and the layer was put at the interface by hand. The potentials have no explicit long-range electrostatics. PET-MAD's energies favour large dipoles more than r²SCAN's do, so it probably exaggerates differences between layers. The slab's free faces can set its gap. The melt's height is fixed by an assumed volume for each oxide, which the added thickness mostly repeats.", "note": "This is one small glass. Its step scatters from glass to glass by 0.6 to 1.2 V, depending on the layer, so only the mean of many is a prediction. A state's shares are as the DFT code divides it among the atoms, and another division would give other shares.", "zero_of_the_shifts": "The blank only adds HfO₂ to HfO₂, which should shift nothing, yet its vacuum step lies 0.26 ± 0.05 V from that of the stack with no layer, for an unknown cause. So the zero of these shifts is unsure by about that much, and those from the blank were mostly more negative than the measured ones. This layer's mean shift is negative from the blank and positive from the stack with no layer, so the calculation doesn't show which way it moves a threshold.", "threshold_shift_of_all_cells_V": {"mean": -0.013, "standard_error": 0.083, "cells": 125, "mean_from_the_stack_with_no_layer": 0.26}, "r2SCAN": {"vacuum_step_hafnia_less_silica_eV": -1.302, "slab_gap_eV": 4.029, "highest_filled_state_shares": {"O": 0.94, "Si": 0.0, "Hf": 0.02, "Ge": 0.01, "Be": 0.02}, "lowest_empty_state_shares": {"O": 0.54, "Si": 0.03, "Hf": 0.18, "Ge": 0.24, "Be": 0.01}, "threshold_shift_V": -0.626, "largest_force_left_eV_per_angstrom": 0.093, "dopants": {"Be": {"effective_coordination_number": 2.92, "oxygen_bond_angstrom": 1.543, "share_of_its_oxygens_on_Si": 0.17, "share_of_its_oxygens_on_Hf": 1.0}, "Ge": {"effective_coordination_number": 4.08, "oxygen_bond_angstrom": 1.759, "share_of_its_oxygens_on_Si": 0.25, "share_of_its_oxygens_on_Hf": 0.65}}, "Si_O_Si_bridges": 45, "oxygens_on_one_Si": 6, "O_O_bonds": 0}, "structure_from_the_learned_potentials": {"cell_angstrom": [10.5, 10.5, 29.0], "elements": "O O O O Si O O Si Si Si O O Si O O O O Si Si O O O O O Si Si O Si O O O O O Si Si Si O Si Si Si Si O O O O O O Si O O O O O O O O O O Si Si Si O O Si O O Si O O O Si O O O O O Hf O O Hf O O O O Hf O O O O O O O Hf O Hf O Hf O O Hf O O Hf Hf Hf Hf O Hf Hf O O Hf O O Hf O O O O O O Hf Hf O Hf O O O O O Hf Hf Hf O O Hf O Hf O O Hf O O O O O O O O O Ge O O O Ge Be O O O Ge Ge Be Ge O O Ge", "tags": "1011010000011000100100010110010101111111100011011001010111101110100100012111122221221221111122111222111211122112121221212111211212122222122112221111111111111111111111", "positions_angstrom": [[2.701, 6.839, 10.248], [8.428, 9.501, 7.588], [1.16, 2.445, 9.872], [1.437, 6.119, 13.126], [6.46, 1.243, 6.111], [7.964, 7.17, 12.006], [7.334, 5.438, 5.828], [0.918, 10.482, 6.625], [5.293, 10.36, 8.356], [8.407, 6.592, 6.286], [3.147, 2.494, 6.194], [10.48, 5.261, 16.357], [6.86, 8.03, 11.19], [2.041, 4.934, 6.164], [6.105, 4.55, 8.078], [6.341, 0.931, 7.704], [5.116, 10.297, 9.943], [0.314, 2.493, 8.438], [7.405, 8.448, 8.283], [1.909, 9.835, 10.284], [0.814, 1.424, 7.348], [8.409, 8.034, 5.456], [5.873, 8.886, 7.894], [4.552, 5.025, 10.426], [0.693, 5.272, 7.032], [5.217, 10.338, 11.563], [5.547, 1.366, 11.95], [3.574, 0.929, 6.239], [9.287, 2.164, 8.831], [5.265, 2.641, 9.636], [3.861, 0.274, 7.715], [3.795, 9.981, 12.182], [2.281, 0.068, 5.727], [0.599, 9.411, 9.422], [2.505, 7.301, 13.293], [0.468, 5.105, 12.389], [2.208, 0.775, 17.76], [1.141, 6.59, 9.818], [9.033, 1.206, 10.106], [9.556, 4.692, 15.131], [2.222, 10.005, 11.87], [7.872, 6.982, 7.779], [10.147, 10.115, 5.677], [5.003, 0.852, 5.441], [6.359, 9.305, 12.074], [0.248, 7.922, 9.911], [0.218, 3.897, 7.697], [6.308, 2.216, 10.797], [2.171, 9.922, 15.077], [9.927, 5.966, 6.261], [1.153, 6.205, 8.26], [5.481, 7.342, 10.639], [7.592, 0.254, 5.451], [1.776, 8.644, 12.694], [3.555, 4.084, 8.205], [7.449, 1.18, 10.292], [3.848, 6.806, 12.538], [9.683, 1.839, 11.454], [0.766, 2.197, 11.471], [6.264, 4.364, 6.446], [4.139, 6.502, 10.956], [9.835, 10.33, 9.836], [0.359, 5.552, 10.833], [4.898, 4.13, 9.118], [0.268, 2.711, 17.788], [6.743, 2.852, 5.996], [3.355, 4.049, 6.579], [0.908, 3.556, 12.367], [0.94, 9.397, 7.829], [4.732, 4.597, 5.891], [8.635, 9.6, 5.978], [7.617, 8.537, 9.867], [4.664, 9.602, 21.743], [2.968, 8.615, 17.37], [6.147, 0.177, 14.892], [5.312, 5.998, 18.248], [6.683, 4.704, 16.974], [7.433, 0.856, 23.503], [2.135, 9.6, 21.537], [0.893, 2.602, 23.126], [7.432, 7.858, 23.515], [7.354, 2.696, 13.87], [7.432, 4.351, 23.509], [4.989, 4.356, 23.552], [7.438, 2.444, 19.413], [4.989, 7.85, 23.554], [4.668, 2.604, 21.738], [0.131, 0.746, 15.94], [6.228, 0.911, 18.978], [8.65, 4.204, 19.957], [3.534, 4.443, 19.892], [2.492, 6.002, 17.432], [6.138, 2.603, 23.132], [9.911, 9.602, 21.746], [3.864, 3.581, 15.439], [5.917, 2.919, 16.161], [9.87, 4.559, 18.442], [4.991, 0.855, 23.554], [7.384, 6.111, 21.554], [6.136, 9.602, 23.135], [5.711, 8.238, 16.338], [3.096, 7.785, 19.872], [7.23, 9.794, 19.433], [0.888, 6.103, 23.128], [2.263, 2.538, 18.975], [2.461, 9.632, 19.222], [8.624, 0.83, 19.914], [3.55, 7.853, 22.023], [6.132, 6.104, 23.135], [0.203, 6.433, 18.899], [8.345, 3.238, 17.543], [8.797, 7.854, 22.036], [8.515, 7.887, 19.891], [7.382, 9.604, 21.55], [6.87, 6.559, 19.562], [4.667, 6.105, 21.735], [10.245, 4.356, 23.556], [2.27, 4.606, 15.25], [2.186, 7.856, 23.501], [8.149, 1.027, 16.163], [9.913, 6.106, 21.742], [2.135, 5.98, 19.442], [7.236, 9.257, 15.788], [3.176, 0.913, 19.939], [3.553, 4.354, 22.02], [8.038, 5.237, 15.359], [8.05, 7.89, 14.618], [2.139, 2.605, 21.537], [5.956, 8.25, 19.495], [2.186, 4.35, 23.494], [4.305, 6.959, 16.802], [3.555, 0.853, 22.02], [8.801, 4.355, 22.035], [10.246, 0.854, 23.555], [9.915, 2.606, 21.742], [0.891, 9.6, 23.127], [0.56, 9.332, 19.015], [8.803, 0.854, 22.032], [2.186, 0.851, 23.491], [4.623, 3.538, 13.586], [9.822, 8.101, 18.219], [2.137, 6.109, 21.541], [10.244, 7.851, 23.559], [7.388, 2.609, 21.548], [0.241, 8.071, 16.401], [1.074, 4.19, 19.479], [8.134, 9.204, 17.63], [3.599, 3.31, 17.719], [6.822, 3.594, 11.456], [6.08, 3.851, 18.841], [9.621, 2.059, 16.522], [8.046, 5.981, 17.995], [6.445, 5.551, 13.336], [2.809, 7.406, 14.931], [1.866, 0.86, 16.022], [4.536, 4.134, 18.738], [1.578, 0.977, 12.194], [2.942, 1.888, 15.234], [9.62, 5.29, 13.496], [6.811, 1.74, 15.221], [1.843, 8.52, 15.996], [1.586, 5.325, 16.322], [6.237, 3.832, 13.105], [5.084, 5.363, 15.857], [9.743, 3.114, 15.093], [7.873, 6.471, 13.639]]}, "structure_after_r2SCAN": {"cell_angstrom": [10.5, 10.5, 29.0], "elements": "O O O O Si O O Si Si Si O O Si O O O O Si Si O O O O O Si Si O Si O O O O O Si Si Si O Si Si Si Si O O O O O O Si O O O O O O O O O O Si Si Si O O Si O O Si O O O Si O O O O O Hf O O Hf O O O O Hf O O O O O O O Hf O Hf O Hf O O Hf O O Hf Hf Hf Hf O Hf Hf O O Hf O O Hf O O O O O O Hf Hf O Hf O O O O O Hf Hf Hf O O Hf O Hf O O Hf O O O O O O O O O Ge O O O Ge Be O O O Ge Ge Be Ge O O Ge", "tags": "1011010000011000100100010110010101111111100011011001010111101110100100012111122221221221111122111222111211122112121221212111211212122222122112221111111111111111111111", "positions_angstrom": [[2.711, 6.872, 10.201], [8.428, 9.501, 7.588], [1.207, 2.439, 9.823], [1.499, 6.2, 12.956], [6.46, 1.243, 6.111], [7.867, 7.139, 12.078], [7.334, 5.438, 5.828], [0.918, 10.482, 6.625], [5.293, 10.36, 8.356], [8.407, 6.592, 6.286], [3.147, 2.494, 6.194], [10.314, 5.278, 16.247], [6.85, 8.034, 11.171], [2.041, 4.934, 6.164], [6.105, 4.55, 8.078], [6.341, 0.931, 7.704], [5.144, 10.323, 9.941], [0.314, 2.493, 8.438], [7.405, 8.448, 8.283], [1.946, 9.866, 10.224], [0.814, 1.424, 7.348], [8.409, 8.034, 5.456], [5.873, 8.886, 7.894], [4.542, 5.046, 10.419], [0.693, 5.272, 7.032], [5.226, 10.359, 11.558], [5.548, 1.386, 11.952], [3.574, 0.929, 6.239], [9.287, 2.164, 8.831], [5.264, 2.642, 9.636], [3.861, 0.274, 7.715], [3.803, 9.981, 12.155], [2.281, 0.068, 5.727], [0.606, 9.42, 9.422], [2.494, 7.405, 13.194], [0.575, 5.075, 12.331], [1.896, 0.882, 17.655], [1.145, 6.592, 9.809], [9.07, 1.243, 10.139], [9.488, 4.715, 14.93], [2.238, 10.045, 11.809], [7.872, 6.982, 7.779], [10.147, 10.115, 5.677], [5.003, 0.852, 5.441], [6.358, 9.314, 12.056], [0.262, 7.933, 9.924], [0.218, 3.897, 7.697], [6.308, 2.249, 10.808], [1.87, 10.12, 14.959], [9.927, 5.966, 6.261], [1.153, 6.205, 8.26], [5.489, 7.37, 10.556], [7.592, 0.254, 5.451], [1.724, 8.726, 12.627], [3.555, 4.084, 8.205], [7.488, 1.24, 10.356], [3.869, 6.96, 12.471], [9.755, 1.924, 11.448], [0.854, 2.234, 11.427], [6.264, 4.364, 6.446], [4.143, 6.548, 10.908], [9.858, 10.353, 9.873], [0.391, 5.504, 10.768], [4.898, 4.13, 9.118], [-0.057, 2.77, 17.764], [6.743, 2.852, 5.996], [3.355, 4.049, 6.579], [1.153, 3.57, 12.285], [0.94, 9.397, 7.829], [4.732, 4.597, 5.891], [8.635, 9.6, 5.978], [7.654, 8.524, 9.87], [4.439, 9.755, 21.626], [2.738, 8.773, 17.257], [5.766, 0.366, 14.745], [5.282, 6.246, 18.057], [6.42, 4.845, 16.893], [7.208, 1.009, 23.386], [1.91, 9.753, 21.42], [0.668, 2.756, 23.008], [7.208, 8.011, 23.398], [7.116, 2.922, 13.913], [7.207, 4.504, 23.392], [4.764, 4.509, 23.435], [7.159, 2.583, 19.323], [4.764, 8.003, 23.437], [4.443, 2.758, 21.621], [-0.291, 0.722, 16.019], [5.981, 1.032, 18.897], [8.359, 4.391, 19.83], [3.307, 4.592, 19.776], [2.308, 6.158, 17.364], [5.913, 2.756, 23.015], [9.686, 9.755, 21.629], [3.556, 3.679, 15.34], [5.559, 3.05, 16.112], [9.626, 4.686, 18.309], [4.766, 1.008, 23.437], [7.159, 6.264, 21.437], [5.911, 9.755, 23.018], [5.368, 8.544, 16.345], [2.868, 7.917, 19.748], [7.022, 9.926, 19.322], [0.662, 6.256, 23.011], [1.902, 2.612, 18.883], [2.215, 9.752, 19.098], [8.39, 1.005, 19.786], [3.325, 8.006, 21.906], [5.907, 6.257, 23.018], [-0.031, 6.555, 18.746], [8.053, 3.358, 17.447], [8.572, 8.007, 21.92], [8.346, 8.031, 19.749], [7.157, 9.757, 21.433], [6.749, 6.711, 19.436], [4.442, 6.258, 21.618], [10.02, 4.51, 23.439], [2.153, 4.937, 15.13], [1.961, 8.009, 23.384], [7.739, 1.146, 16.126], [9.688, 6.259, 21.625], [1.883, 6.114, 19.342], [6.885, 9.503, 15.727], [2.914, 1.048, 19.82], [3.328, 4.507, 21.903], [7.977, 5.42, 15.065], [7.583, 8.062, 14.614], [1.914, 2.758, 21.42], [5.784, 8.377, 19.482], [1.961, 4.503, 23.377], [4.101, 7.102, 16.698], [3.33, 1.006, 21.903], [8.576, 4.508, 21.918], [10.021, 1.007, 23.438], [9.69, 2.76, 21.625], [0.666, 9.753, 23.01], [0.32, 9.411, 18.865], [8.578, 1.007, 21.915], [1.961, 1.004, 23.374], [4.377, 3.536, 13.508], [9.607, 8.212, 18.002], [1.912, 6.262, 21.424], [10.019, 8.004, 23.442], [7.163, 2.762, 21.431], [0.11, 8.098, 16.232], [0.814, 4.328, 19.38], [7.899, 9.325, 17.514], [3.254, 3.373, 17.621], [6.726, 3.665, 11.461], [5.762, 3.955, 18.685], [9.257, 2.122, 16.504], [7.89, 6.092, 17.808], [6.072, 5.674, 13.264], [2.751, 7.607, 14.828], [1.434, 0.987, 15.951], [4.213, 4.046, 18.664], [1.624, 1.004, 12.151], [2.279, 2.218, 15.166], [9.801, 5.128, 13.378], [6.448, 1.899, 15.14], [1.683, 8.669, 15.842], [1.395, 5.514, 16.242], [5.978, 3.944, 13.033], [4.874, 5.5, 15.739], [9.489, 3.128, 15.075], [7.463, 6.596, 13.717]]}, "run_times": ["melt and quench of 2 cells with the learned potential PET-MAD, 64 runs (166 atoms): 2,776 to 7,722 s each on 4 vCPUs (AMD EPYC, Intel Xeon).", "r²SCAN relaxation, 128 runs (166 atoms): 108 to 814 s each on 16 vCPUs (AMD EPYC, Intel Xeon).", "HSE06 single point, 4 runs (166 atoms): 473 to 689 s each on 16 vCPUs (AMD EPYC)."]}